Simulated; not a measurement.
{"formula": "Y3As2Te", "space_group": "P-3m1", "property": "electric field gradients and quadrupole couplings", "method": {"name": "r²SCAN+rVV10", "program": "dft", "known_error": "In our tests on 74 crystals, 83 quadrupole couplings of various elements lay typically 10% from the measured ones, and within 25% four times in five, though small ones can be far off."}, "notes": ["The gradients are for atoms at rest. Vzz is the tensor's principal value of largest size. A coupling is the size of eQVzz/h, for the isotope's tabulated quadrupole moment Q (Stone, IAEA, INDC(NDS)-0833, 2021). A site's number counts its element's sites in the structure's order.", "Spin–orbit coupling is left out, which can move the gradients at and beside Te. In our tests it moved some heavy elements' by next to nothing, and Bi's in Bi₂Se₃ by over half."], "caution": "Some of these results are doubtful; see the notes after them.", "values": {"sites": {"Y1": {"Vzz_1e21_V_per_m2": -0.07, "asymmetry": 0.0}, "Y2": {"Vzz_1e21_V_per_m2": 0.85, "asymmetry": 0.0}, "As": {"Vzz_1e21_V_per_m2": 1.1, "asymmetry": 0.0, "Vzz_axis": "along c", "isotope": "75As", "quadrupole_coupling_size_MHz": 8.27, "highest_NQR_line_MHz": 4.13}, "Te": {"Vzz_1e21_V_per_m2": 3.16, "asymmetry": 0.0}}}, "structure": {"cell": {"a": 4.162, "c": 10.361}, "sites": [["Y", "1a", 0, 0, 0], ["Y", "2d", "1/3", "2/3", 0.3051], ["As", "2d", "1/3", "2/3", 0.8398], ["Te", "1b", 0, 0, 0.5]], "relaxed_in": "r²SCAN+rVV10", "starting_structure": "a calculated one from the Open Quantum Materials Database"}, "ground_state": {"method": "r²SCAN+rVV10", "program": "dft", "energy_above_hull_meV_per_atom": 1, "magnetic_order": "none"}, "notes_on_the_results": {"notes": ["By Löwdin's projections, As's p orbital along the axis of Vzz holds 1.35 electrons, and the two across it 1.36 each on average. These counts move charge from anions to cations, so they compare only between sites with like neighbours, and to about 0.03 electron. In our tests an imbalance of under 0.2 electron followed the gradient poorly.", "At Y1, Y2 and Te, a coarser mesh of k-points may change the gradient by up to a quarter, or by 0.04 × 10²¹ V/m² where it is small."]}, "run_times": {"this_property": ["r²SCAN+rVV10 single point with electric field gradients, 2 runs (6 atoms): 8 s (1,125 k-points) and 12 s (3,087 k-points) on 16 vCPUs (AMD EPYC).", "r²SCAN+rVV10 single point (6 atoms, 576 k-points): 17 s on 4 vCPUs (AMD EPYC).", "Together these used 6.5 vCPU-minutes."]}}